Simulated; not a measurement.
{"formula": "TaRhIrPt", "space_group": "Pmmm", "property": "orbital make-up of the electronic states", "method": {"name": "r²SCAN, with Löwdin's projections of the states", "program": "our DFT code", "known_error": "In our tests on 61 crystals, our DFT code and VASP agreed within 0.05 eV on a centre and 1 point on a share nine times in ten, but another choice of orbitals often changes a share by 10 to 60% of itself, and typically moves a centre by 0.1 eV, or by 0.3 for an early metal's d and 0.7 for a metal's p."}, "notes": ["Our DFT code projects the states on free atoms' orbitals, made orthogonal by Löwdin's method, and our own script averages over energy, so counts and shares are approximate.", "A shell's centre is the mean energy of the middle 80% of its filled states, over all its element's atoms, and its marks are the means around their 10% and 90% points. Its count includes its share of the bonds, so a formally empty shell has one too.", "Energies are from the Fermi level, and states are counted down to −12 eV, or −17 for Ta 5d. A shell may have gaps between its marks, so its centre is a mean and needn't be a level. Weight in a distant band can pull a mark far out, and the centre too.", "Densities of states are of both spins, and are converged to about 5%, except beside narrow peaks and in dips. Those at the Fermi level are averaged over about 0.1 eV, so beside a steep edge they take in its tail.", "The rest of the states lies in shells that aren't named, such as most elements' outer s, or in no orbital, as between the atoms. Most metals' empty p shells aren't projected on, so their neighbours' counts and shares take in part of that weight.", "These states are calculated without spin–orbit coupling, which would split Ir 5d, Pt 5d and Ta 5d."], "values": {"filled_shells": {"Ta 5d": {"electrons_per_atom": 3.8, "centre_eV": -4.0, "lower_mark_eV": -6.7, "upper_mark_eV": -1.5}, "Rh 4d": {"electrons_per_atom": 8.2, "centre_eV": -3.29, "lower_mark_eV": -6.1, "upper_mark_eV": -1.1}, "Ir 5d": {"electrons_per_atom": 7.9, "centre_eV": -3.55, "lower_mark_eV": -6.2, "upper_mark_eV": -1.1}, "Pt 5d": {"electrons_per_atom": 8.8, "centre_eV": -4.52, "lower_mark_eV": -6.5, "upper_mark_eV": -1.8}}, "states_at_the_fermi_level_per_eV_per_atom": 0.61, "mean_states_per_eV_per_atom_in_ranges_from_the_fermi_level": {"−1.5 to 0 eV": 0.62, "−0.3 to 0 eV": 0.52, "0 to 0.3 eV": 0.56, "0 to 1.5 eV": 0.76}, "shares_at_the_fermi_level_percent": {"Rh 4d": 36, "Ir 5d": 30, "Pt 5d": 23, "Ta 5d": 8, "the rest": 4}, "states_at_the_fermi_level_per_eV_per_atom_of_its_element": {"Ta 5d": 0.2, "Rh 4d": 0.86, "Ir 5d": 0.73, "Pt 5d": 0.55}}, "structure": {"cell": {"a": 3.838, "b": 3.929, "c": 3.955}, "sites": [["Ta", "1a", 0, 0, 0], ["Rh", "1d", 0.5, 0, 0.5], ["Ir", "1f", 0.5, 0.5, 0], ["Pt", "1g", 0, 0.5, 0.5]], "relaxed_in": "r²SCAN", "starting_structure": "a calculated one from the Alexandria database"}, "ground_state": {"method": "r²SCAN", "program": "our DFT code", "energy_above_hull_meV_per_atom": 26, "magnetic_order": "none"}, "notes_on_the_results": {"notes": ["Within 1.5 eV of the Fermi level the density of states, per eV and atom and averaged over about 0.1 eV, is highest (1.56) at +1.30 eV. Within 1.5 eV of the Fermi level it is lowest (0.19) at +0.55 eV."]}, "run_times": {"this_property": ["Our DFT code, r²SCAN single point with density of states (4 atoms, 9×9×9 k-mesh, 17×17×17 k-mesh for the density of states): 46 s on 4 vCPUs (AMD EPYC)."]}}